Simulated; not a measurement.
{"formula": "Ba3MgTa2O9", "space_group": "P-3m1", "property": "the electronic and static permittivities, Born charges and optical vibrations at Γ", "method": {"name": "the dielectric response, starting from the crystal as relaxed in r²SCAN+D4", "program": "our DFT code", "run_in": "r²SCAN+D4", "as_run": ["Our DFT code calculated the response to a field by perturbation theory in r²SCAN, and the vibrations at Γ from displacements in r²SCAN+D4, for the relaxed crystal."], "by_quantity": ["birefringence: r²SCAN, of the electrons alone, at long wavelengths; in size", "electronic permittivity: r²SCAN", "refractive index: r²SCAN, of the electrons alone, at long wavelengths"], "in_general": "Perturbation theory gives the electronic permittivity and, except in most magnets, the Born charges. Where it can't take the ground state's functional, another stands in. Harmonic vibrations give the ions' part. Against measurements, r²SCAN's electronic permittivity was typically 5% off (HSE06's 2%), at worst 31% high or 66% low, and the top frequency 3%. Across 120 crystals, r²SCAN's static permittivity was typically 4% off below 20, and 21% above. Our DFT code gives the electrons' response and force constants. A repeat uses VASP. Our own scripts take slopes where runs give only forces or Berry phases, impose symmetry and sum rules, find the modes, and apply Gonze and Lee's formulas."}, "notes": ["Our DFT code calculated the response to a field by perturbation theory in r²SCAN, and the vibrations at Γ from displacements in r²SCAN+D4, for the relaxed crystal."], "structure": {"cell": {"a": 5.769, "c": 7.089}, "sites": [["Ba", "1a", 0, 0, 0], ["Ba", "2d", "1/3", "2/3", 0.3364], ["Mg", "1b", 0, 0, 0.5], ["Ta", "2d", "1/3", "2/3", 0.8229], ["O", "3e", 0.5, 0, 0], ["O", "6i", 0.1717, 0.8283, 0.675]], "relaxed_in": "r²SCAN+D4", "starting_structure": "a measured one from the Crystallography Open Database"}, "values": {"electronic_permittivity": "4.26 (in r²SCAN)", "static_permittivity": 27.3, "refractive_index": "2.064 (in r²SCAN)", "birefringence": "0.023 (in r²SCAN)", "lowest_optical_vibration_at_Γ_in_cm⁻¹": 101, "highest_vibration_at_Γ_without_the_longitudinal_shift_in_cm⁻¹": 817, "highest_vibration_at_Γ_with_the_longitudinal_shift_in_cm⁻¹": 818}, "notes_on_the_results": {"notes": ["Electronic permittivity ε∞, with the ions held: 4.29 in the plane of a and b and 4.20 along c, with a mean of 4.26. Well below the gap and above the vibrations, the mean gives a refractive index of 2.064, and the birefringence is 0.023, with the lower index for a field along c.", "Born charges in e, as means over directions: Ba1 +2.73 (principal values +2.16, +3.02 and +3.02), Ba2 +2.78, Mg +2.75, Ta +6.34, O1 −2.87 (principal values −4.91, −1.88 and −1.81), O2 −2.52 (principal values −3.54, −2.02 and −2.00).", "Static permittivity, with the ions free and the cell held: 29.6 in the plane of a and b and 22.6 along c, with a mean of 27.3. Of the 23.0 that the ions add to the mean, 11.3 comes from the vibration at 216 cm⁻¹ (kinetic energy 75% O and 24% Ta), 3.52 from that at 272 cm⁻¹ (66% O, 20% Ta and 12% Mg) and 3.49 from that at 136 cm⁻¹ (62% Ba, 23% Ta and 14% O). The lowest vibration that adds 0.1 or more is at 101 cm⁻¹ (92% Ba), and adds 0.12. The polar vibrations' mean frequency, weighted by what each adds and taken over inverse squares, is 189 cm⁻¹.", "Optical vibrations at Γ, without the longitudinal shift, run from 101 to 817 cm⁻¹, and number 42. The lowest one's kinetic energy is 92% Ba, and the highest one's 99% O. With the field that a long polar wave brings, the highest frequency in any direction is 818 cm⁻¹."]}, "run_times": {"this_calculation": ["Our DFT code, r²SCAN+D4 finite-difference Γ-point phonons with their ground state (15 atoms, 4×4×4 k-mesh): 80 s on 16 vCPUs (AMD EPYC).", "Our DFT code, r²SCAN DFPT permittivity and Born charges with their ground state (15 atoms, 4×4×4 k-mesh, 4×4×4 k-mesh for the field's response in a reduced basis): 45 s on 16 vCPUs (AMD EPYC).", "Together these used 33 vCPU-minutes."]}}